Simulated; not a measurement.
{"formula": "CaRh2IrC", "space_group": "P4/mmm", "property": "Mössbauer parameters", "of": {"nucleus": "193Ir"}, "method": {"name": "r²SCAN", "program": "dft", "known_error": "These runs use the DFT code's usual PAW data, as the ground state did."}, "notes": ["The hyperfine field rests on the calculated magnetic order, leaves out its orbital and dipolar parts, which can be as large, and isn't given as a value. It has hardly been tested at this nucleus, and may be several times off.", "Spin–orbit coupling is left out, which can move the gradients at and beside Ir. In our tests it moved some heavy elements' by next to nothing, and Bi's in Bi₂Se₃ by over half.", "The gradients are those of the magnetic state, whose order, uneven filling of the orbitals or slight distortion can give a site a gradient or an asymmetry that the structure's symmetry forbids."], "caution": "The crystal's structure or ground state is in some doubt; see the notes after the results.", "values": {"sites": {"Ir": {"isomer_shift_mm_per_s": -0.22, "quadrupole_splitting_mm_per_s": -2.46, "Vzz_1e21_V_per_m2": -16.0, "asymmetry": 0, "Vzz_axis": "along c (towards a neighbouring C)", "contact_hyperfine_field_T": null}}}, "structure": {"cell": {"a": 4.185, "c": 4.061}, "sites": [["Ca", "1a", 0, 0, 0], ["Rh", "2e", 0, 0.5, 0.5], ["Ir", "1c", 0.5, 0.5, 0], ["C", "1d", 0.5, 0.5, 0.5]], "relaxed_in": "r²SCAN", "starting_structure": "a calculated one from the Alexandria database"}, "ground_state": {"method": "r²SCAN", "program": "dft", "energy_above_hull_meV_per_atom": 84, "magnetic_order": "ferromagnetic", "kind_of_order_is_decided_in_this_method": false}, "notes_on_the_results": {"notes": ["The parameters are for atoms at rest. Velocities are for the γ ray of 73 keV. The splitting has the sign of eQVzz, for the ground level's tabulated quadrupole moment Q of +751 mb (Stone, IAEA, INDC(NDS)-0833, 2021).", "At Ir the calculation gives a contact hyperfine field of −4.8 T, counted as positive along the crystal's net spin moment.", "By Löwdin's projections in the DFT code, Ir's d orbitals hold 7.92 electrons, and dxy + dx²−y² − (dxz + dyz)/2 − dz² is +0.66, with z along the axis of Vzz. These counts move charge from anions to cations, so they compare only between sites with like neighbours, and to about 0.03 electron. A positive imbalance makes Vzz more positive, but uneven p orbitals, which aren't counted, often outweigh it.", "The isomer shift is against Ir metal, from the density at the nucleus by a straight line that is fitted to the measured shifts of 7 sites. So few sites make the known error itself unsure, and five of them are complex ions, which we calculated in salts of our own choice.", "The remaining notes are on the crystal's structure and ground state.", "The magnetic order is undecided, since the lowest states are too close to rank with confidence. DFT often gives a metal weak moments that the real one lacks, so this one's may not be real."]}, "run_times": {"this_property": ["r²SCAN single point with electric field gradients (5 atoms, 5,488 k-points, spin-polarised): 4.2 min on 4 vCPUs (Intel Xeon).", "r²SCAN single point with electric field gradients on a coarser k-mesh as a check (5 atoms, 2,592 k-points, spin-polarised): 1.8 min on 4 vCPUs (Intel Xeon).", "r²SCAN single point (5 atoms, 1,152 k-points, spin-polarised): 37 s on 4 vCPUs (AMD EPYC).", "Together these used 27 vCPU-minutes."]}}